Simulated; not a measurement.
{"formula": "Zr2Ni14Si3", "space_group": "R-3m", "property": "optical response and colour of a metal", "method": {"name": "r²SCAN", "program": "dft", "known_error": "In our tests on 21 metals, its reflectance near 633 nm missed the measured one by 4 percentage points in the median, but by 19 to 28 in copper, TiN and AuAl₂, and in an earlier test by 38 in VN."}, "notes": ["The spectrum is that of independent particles, without local fields or spin–orbit coupling. The free electrons' damping isn't calculated, but taken as 0.1 eV. The transitions between bands are smeared by 0.1 eV, and their lifetimes, which would smooth peaks and dips, are left out.", "A reflectance is a flat surface's at normal incidence, and the colour is that of its mirror reflection in daylight. They and ε are means over polarisations. The film is free-standing and has that mean ε, and the sunlight is AM1.5G. The sphere is far smaller than the wavelength, and a value for a range is a mean over photon energy.", "The lowest plasmon is taken as the first energy at which ε₁ rises through zero with an ε₂ under 2, or under 5 if that zero is sharp. The strongest peak of energy loss can lie far higher. Over 8 eV ε₁ often grazes zero, so the plasmon can be many eV wide, and another zero could have counted. Its energy hasn't been tested against measurement."], "structure": {"cell": {"a": 8.056, "c": 11.846}, "sites": [["Zr", "6c", 0, 0, 0.3469], ["Ni", "6c", 0, 0, 0.101], ["Ni", "18f", 0.3012, 0, 0], ["Ni", "18h", 0.1643, 0.8357, 0.1807], ["Si", "9d", 0.5, 0, 0.5]], "relaxed_in": "r²SCAN", "starting_structure": "a guess, made by putting other elements into another crystal's structure, and relaxing or resizing it with learned potentials"}, "values": {"unscreened_plasma_energy_of_free_electrons_eV": 2.63, "least_unscreened_plasma_energy_over_polarisations_eV": 2.45, "polarisation_of_plasmon_and_onset": "none, as they are those of the mean ε", "lowest_plasmon_eV": 17.66, "interband_onset_eV": null, "reflectance_percent": {"450 nm": 59, "550 nm": 63, "633 nm": 65, "650 nm": 66}, "permittivity_at_633_nm": {"ε1": -9.9, "ε2": 22}, "interband_ε2": {"0.5 eV": 129, "0.75 eV": 76, "1 eV": 58, "1.25 eV": 45, "1.5 eV": 34, "2 eV": 21, "3 eV": 11, "5 eV": 7.5}, "plasmonic_quality_−ε1/ε2_at_633_nm": 0.45, "colour_CIELAB": {"L*": 83, "a*": 0, "b*": 4, "C*": 4}, "sunlight_absorbed_by_an_opaque_piece_percent": 33, "daylight_through_a_10_nm_film_percent": 22, "width_of_hyperbolic_range_eV": 0.0, "absorption_of_a_small_sphere_in_water_um2_per_um3": {"400 to 700 nm": 16, "700 to 1350 nm": 3.6}, "mean_interband_ε2_from_800_to_2500_nm": 63}, "ground_state": {"method": "r²SCAN", "program": "dft", "energy_above_hull_meV_per_atom": 0, "magnetic_order": "none"}, "notes_on_the_results": {"notes": ["The free electrons' plasma energy is 2.63 eV (2.7 across c and 2.5 along c). The mean ε₁ first rises through zero at 0.36 eV, but with an ε₂ of 156 that is too damped to count as a plasmon. The lowest zero that is sharp, or has little loss, is the plasmon at 17.66 eV.", "The mean ε₂ of the transitions between bands is already over 1 at 0.3 eV, the lowest energy that is looked at, so no onset is given. A clear window, in which it stays under 1 just above the plasmon, is looked for only where the plasmon lies under 5 eV.", "At 633 nm, depending on the polarisation, it reflects 66% across c and 63% along c, a contrast of 3 points.", "The absorption of a small sphere of it in water has no strong, clear peak between 0.5 and 5 eV, but rises to 60 μm² per μm³ by 5 eV. The sphere's plasmon needs ε₁ near −3.5 and a small ε₂.", "From 4.18 eV to 5.21 eV, ε₁ is negative for one polarisation and positive for another, and that is the widest of several such stretches. But to count as hyperbolic it has to be larger in size than ε₂ in both, and no such range is 0.05 eV wide. Within that stretch it comes nearest at 5.04 eV, where ε is −1.4 + 7.6i across c and 1.2 + 7.6i along c."]}, "run_times": {"this_property": ["r²SCAN single point with independent-particle optics (19 atoms, 7×7×7 k-mesh, 297 bands, k·p interpolation between the k-points): 1.7 min on 16 vCPUs (Intel Xeon)."]}}